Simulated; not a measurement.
{"formula": "Rb2WI2Br4", "space_group": "I4/mmm", "property": "band gap", "method": {"name": "HSE06, without phonons or spin–orbit coupling", "program": "dft", "known_error": "In our one test on a magnet of a 4d or 5d metal HSE06's gap was about 2 eV wider than the measured one, and in 44 magnetic insulators of 3d metals it missed by 0.7 eV on average."}, "notes": ["Whether the gap is direct is judged in the zone of the magnetic cell, which is twice as large as the crystal's primitive cell and folds its bands.", "Spin–orbit coupling, which is left out, may narrow this gap.", "In our tests on 207 iodides, it took 0.2 eV off the gap in the median, and up to 0.5.", "An atomic sphere holds only a third to three quarters of a 4d or 5d ion's spin.", "The remaining notes are on the crystal's structure and ground state.", "The magnetic orders were compared without spin–orbit coupling, which is strong on W, and can change which is lowest.", "r²SCAN+U+rVV10 can choose the wrong magnetic order, or give one to a crystal that really has none."], "caution": "The crystal's structure or ground state is in some doubt; see the notes after the results.", "values": {"band_gap_eV": 1.18, "gap_type": "direct", "least_direct_gap_eV": 1.18, "band_gap_with_spin_orbit_eV": null, "sizes_of_the_largest_moments_within_atomic_spheres_μB": {"W": 1.33}}, "structure": {"cell": {"a": 7.48, "c": 11.292}, "sites": [["Rb", "4d", 0, 0.5, 0.25], ["W", "2a", 0, 0, 0], ["I", "4e", 0, 0, 0.2478], ["Br", "8h", 0.2402, 0.2402, 0]], "relaxed_in": "r²SCAN+U+rVV10 (U = 3 eV on W)", "starting_structure": "a calculated one, made by putting other elements into a structure from the Materials Project or the Crystallography Open Database and relaxing it with the learned potential PET-OMat"}, "ground_state": {"method": "r²SCAN+U+rVV10", "program": "dft", "energy_above_hull_meV_per_atom": 7, "band_gap_eV": 1.34, "band_gap_with_spin_orbit_eV": 1.16, "magnetic_order": "antiferromagnetic"}, "notes_on_the_results": {"notes": ["HSE06 with spin–orbit coupling isn't set up here for magnets. The change that the coupling makes in r²SCAN+U+rVV10 would leave a gap of 1.00 eV, but what it does to this partly filled shell there needn't hold in HSE06.", "The remaining notes are on the crystal's structure and ground state.", "The crystal's relaxation began in space group Fmmm with 9 atoms in the primitive cell, and ended within 0.03 Å of the higher symmetry of space group I4/mmm.", "The gap in r²SCAN+U+rVV10 may be too narrow, but a U on Mo or W can also open a gap in a crystal that is really a metal."]}, "run_times": {"this_property": ["HSE06 single point with band energies (18 atoms, 18 k-points, bands at 5 k-points, spin-polarised): 84 s on 16 vCPUs (Intel Xeon).", "HSE06 single point with band energies (18 atoms, 18 k-points, bands at 5 k-points, spin-polarised): 23 s on 32 vCPUs (AMD EPYC).", "PBEsol+U single point, 2 runs (18 atoms, 4 k-points, spin-polarised): 10 to 12 s each on 4 vCPUs (Intel Xeon).", "PBEsol+U search for the lowest filling of the orbitals (18 atoms, 4 k-points, spin-polarised, light settings): 76 s on 4 vCPUs (Intel Xeon).", "Together these used 41 vCPU-minutes."]}}